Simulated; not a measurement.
{"formula": "KY2CuBr8", "space_group": "P-1", "property": "orbital make-up of the electronic states", "method": {"name": "r²SCAN+rVV10, with Löwdin's projections of the states", "program": "our DFT code", "known_error": "In our tests on 61 crystals, our DFT code and VASP agreed within 0.05 eV on a centre and 1 point on a share nine times in ten, but another choice of orbitals often changes a share by 10 to 60% of itself, and typically moves a centre by 0.1 eV, or by 0.3 for an early metal's d and 0.7 for a metal's p."}, "notes": ["Our DFT code projects the states on free atoms' orbitals, made orthogonal by Löwdin's method, and our own script averages over energy, so counts and shares are approximate.", "A shell's centre is the mean energy of the middle 80% of its filled states, over all its element's atoms, and its marks are the means around their 10% and 90% points. Its count includes its share of the bonds, so a formally empty shell has one too.", "Energies are from the valence-band top, and states are counted down to −12 eV, or −17 for K 3p, Y 4d and Br 4p. A shell may have gaps between its marks, so its centre is a mean and needn't be a level. Weight in a distant band can pull a mark far out, and the centre too.", "The shares of the highest filled and the lowest empty state are means over any states that are degenerate with them. Those within 0.3 eV can differ, since a flatter band nearby can outweigh that state.", "The rest of the states lies in shells that aren't named, such as most elements' outer s, or in no orbital, as between the atoms. Most metals' empty p shells aren't projected on, so their neighbours' counts and shares take in part of that weight.", "The d shell of Y is wide enough to take in part of the neighbours' states, so its weight in the filled states can be too high.", "These states are calculated without spin–orbit coupling, which would split Br 4p.", "The remaining notes are on the crystal's structure and ground state.", "r²SCAN binds monovalent Cu in halides too weakly against divalent Cu and the metal, by 0.3 to 0.5 eV for each Cu atom in our tests against measurement. So it makes the real CuCl, CuBr and CuI unstable, and halides with less Cu too stable.", "r²SCAN+rVV10 puts Cu's and Ag's filled d levels too high, so such a compound's gap is typically 1 to 2 eV too narrow, and can close."], "values": {"filled_shells": {"K 3p": {"electrons_per_atom": 6.0, "centre_eV": -13.15, "lower_mark_eV": -13.3, "upper_mark_eV": -13.0}, "Y 4d": {"electrons_per_atom": 1.6, "centre_eV": null, "lower_mark_eV": null, "upper_mark_eV": -2.4}, "Cu 3d": {"electrons_per_atom": 9.8, "centre_eV": -0.49, "lower_mark_eV": -2.0, "upper_mark_eV": -0.1}, "Br 4p": {"electrons_per_atom": 5.4, "centre_eV": -3.01, "lower_mark_eV": -4.2, "upper_mark_eV": -1.8}}, "shares_within_0.3_eV_of_the_valence_band_top_percent": {"Cu 3d": 70, "Br 4p": 19, "Y 4d": 2, "the rest": 9}, "shares_within_0.3_eV_of_the_conduction_band_bottom_percent": {"Y 4d": 84, "Br 4p": 8, "the rest": 8}, "shares_of_the_highest_filled_state_percent": {"Cu 3d": 66, "Br 4p": 22, "Y 4d": 1, "the rest": 10}, "shares_of_the_lowest_empty_state_percent": {"Y 4d": 84, "Br 4p": 7, "the rest": 9}}, "structure": {"cell": {"a": 6.742, "b": 7.758, "c": 8.341, "alpha": 83.6, "beta": 89.42, "gamma": 65.46}, "sites": [["K", "1a", 0, 0, 0], ["Y", "2i", 0.0203, 0.4813, 0.2593], ["Cu", "1b", 0, 0, 0.5], ["Br", "2i", 0.1979, 0.7667, 0.7024], ["Br", "2i", 0.261, 0.2775, 1.0059], ["Br", "2i", 0.2638, 0.2617, 0.5407], ["Br", "2i", 0.2749, 0.671, 0.2554]], "relaxed_in": "r²SCAN+rVV10", "starting_structure": "a calculated one from the Alexandria database"}, "ground_state": {"method": "r²SCAN+rVV10", "program": "our DFT code", "energy_above_hull_meV_per_atom": 80, "magnetic_order": "none"}, "notes_on_the_results": {"notes": ["Part of Y 4d lies far down, among the s bands, which pull its lower mark down to −14.2 eV, and can pull its centre too, which comes out at −4.45 eV, so neither is given as a value.", "The highest energy at which K 3p holds most of the states is −13.03 eV, and the next band begins 8.20 eV above that."]}, "run_times": {"this_property": ["Our DFT code, r²SCAN+rVV10 single point with density of states (12 atoms, 48 k-points, 504-point k-mesh for the density of states): 61 s on 16 vCPUs (Intel Xeon)."]}}